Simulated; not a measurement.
{"formula": "MnZn5", "space_group": "Cm", "property": "magnetic moments under pressure", "method": {"name": "r²SCAN, from cells of slightly less and more volume with the shape and atoms relaxed, at 0 K", "program": "dft", "known_error": "In our tests of r²SCAN on three strongly magnetic metals, the net moment's fall with pressure was within 12% of the measured one in two of them, but three times too small in YFe₂, and in 29 crystals whose d ln m/d ln V was 1 or more, another meta-GGA found no magnetic order in half, and typically differed by a factor of two in the rest."}, "notes": ["The remaining notes are on the crystal's structure and ground state.", "A non-collinear magnetic order, of which none was calculated, may be lower.", "r²SCAN can give a metal moments that are too large, or that the real one lacks, and can choose the wrong order."], "caution": "The crystal's structure or ground state is in some doubt; see the notes after the results.", "structure": {"cell": {"a": 9.989, "b": 2.738, "c": 6.416, "beta": 105.42}, "sites": [["Mn", "2a", 0, 0, 0], ["Zn", "2a", 0.0514, 0, 0.6093], ["Zn", "2a", 0.3313, 0, 0.6632], ["Zn", "2a", 0.3868, 0, 0.2682], ["Zn", "2a", 0.6653, 0, 0.3321], ["Zn", "2a", 0.7196, 0, 0.9401]], "relaxed_in": "r²SCAN", "starting_structure": "a calculated one from the Alexandria database"}, "values": {"log_moment_slope_with_log_volume": 0.87, "hydrostatic_bulk_modulus_GPa": 87.2}, "ground_state": {"method": "r²SCAN", "program": "dft", "energy_above_hull_meV_per_atom": 33, "magnetic_order": "antiferromagnetic"}, "notes_on_the_results": {"notes": ["With 2% less and more volume (steps of 0.02 in ln V), and the shape and atoms relaxed, in the same magnetic order, the pressure changes by +1.83 and −1.66 GPa, which is a bulk modulus of 87.2 GPa. Each 1% of volume changes a by 0.25%, b by 0.51% and c by 0.25%, and the angles too.", "The integral of the spin density's size, which is 0.70 μB per atom, changes by −1.78% when squeezed and by +1.69% when stretched, so d ln m/d ln V is 0.87.", "The remaining notes are on the crystal's structure and ground state.", "Another structure of this formula, one from Alexandria in space group Cmmm, lies 21 meV per atom below the crystal."]}, "run_times": {"this_property": ["r²SCAN relaxation in a fixed cell, 9 runs (12 atoms, 504 k-points, spin-polarised): from 24 s (2 steps) to 1.8 min (3 steps) on 16 vCPUs, summing to 12 min."]}}